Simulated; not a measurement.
{"formula": "Ca3Au5Ga6", "space_group": "Pmmn", "property": "Bader charges", "method": {"name": "r²SCAN, with Bader's analysis of the density", "program": "our DFT code", "known_error": "In our tests on over 100 crystals, our DFT code's and VASP's mean charges of an element differed by 0.01 e in the median, and by about 0.3 e at most, in perchlorates, where our DFT code's match a calculation with all the electrons."}, "notes": ["Sites are numbered by element in the order of the structure's list, and are given only where an element's atoms differ by 0.05 e or more.", "A Bader charge is not an oxidation state: in a salt it's usually smaller, and in an alloy it also counts how the atoms share the space.", "Our own script averages the atoms' charges, and gives any maximum of the density on a bond between two like atoms of a non-metal or metalloid to those atoms.", "Electrons between the atoms, as in an electride, count as an atom's unless the density has a maximum there.", "The values leave out spin–orbit coupling."], "values": {"mean_charges_e": {"Ca": 1.42, "Au": -1.17, "Ga": 0.26}, "charges_of_unlike_sites_e": {"Ca1": 1.46, "Ca2": 1.4, "Au1": -0.98, "Au2": -1.08, "Au3": -1.34, "Ga1": 0.26, "Ga2": 0.33, "Ga3": 0.22, "Ga4": 0.27}, "mean_basin_volumes_Å3": {"Ca": 13.5, "Au": 26.2, "Ga": 16.9}}, "structure": {"origin_choice": 2, "cell": {"a": 4.351, "b": 12.932, "c": 9.704}, "sites": [["Ca", "2a", 0.25, 0.25, 0.2468], ["Ca", "4e", 0.25, 0.5552, 0.2523], ["Au", "2a", 0.25, 0.25, 0.7033], ["Au", "4e", 0.25, 0.1308, 0.9668], ["Au", "4e", 0.25, 0.5931, 0.6352], ["Ga", "2b", 0.25, 0.75, 0.0673], ["Ga", "2b", 0.25, 0.75, 0.4636], ["Ga", "4e", 0.25, 0.0972, 0.5157], ["Ga", "4e", 0.25, 0.5723, 0.9042]], "relaxed_in": "r²SCAN", "starting_structure": "a calculated one from the Alexandria database"}, "ground_state": {"method": "r²SCAN", "program": "our DFT code", "energy_above_hull_meV_per_atom": 6, "magnetic_order": "none"}, "run_times": {"this_property": ["Our DFT code, r²SCAN single point with Bader charges (28 atoms, 162 k-points): 74 s on 16 vCPUs (Intel Xeon)."]}}